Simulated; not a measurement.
{"formula": "TiNiB4", "space_group": "P6/mmm", "property": "optical response and colour of a metal", "method": {"name": "r²SCAN", "program": "dft", "known_error": "In our tests on 21 metals, its reflectance near 633 nm missed the measured one by 4 percentage points in the median, but by 19 to 28 in copper, TiN and AuAl₂, and in an earlier test by 38 in VN."}, "notes": ["The spectrum is that of independent particles, without local fields or spin–orbit coupling. The free electrons' damping isn't calculated, but taken as 0.1 eV. The transitions between bands are smeared by 0.1 eV, and their lifetimes, which would smooth peaks and dips, are left out.", "A reflectance is a flat surface's at normal incidence, and the colour is that of its mirror reflection in daylight. They and ε are means over polarisations. The film is free-standing and has that mean ε, and the sunlight is AM1.5G. The sphere is far smaller than the wavelength, and a value for a range is a mean over photon energy.", "The lowest plasmon is taken as the first energy at which ε₁ rises through zero with an ε₂ under 2, or under 5 if that zero is sharp. The strongest peak of energy loss can lie far higher. Over 8 eV ε₁ often grazes zero, so the plasmon can be many eV wide, and another zero could have counted. Its energy hasn't been tested against measurement."], "values": {"unscreened_plasma_energy_of_free_electrons_eV": 2.34, "least_unscreened_plasma_energy_over_polarisations_eV": 2.24, "polarisation_of_plasmon_and_onset": "along c", "lowest_plasmon_eV": 11.67, "interband_onset_eV": null, "reflectance_percent": {"450 nm": 44, "550 nm": 46, "633 nm": 50, "650 nm": 51}, "permittivity_at_633_nm": {"ε1": 1.5, "ε2": 18}, "interband_ε2": {"0.5 eV": 72, "0.75 eV": 50, "1 eV": 37, "1.25 eV": 28, "1.5 eV": 22, "2 eV": 17, "3 eV": 12, "5 eV": 9.0}, "colour_CIELAB": {"L*": 74, "a*": 1, "b*": 3, "C*": 4}, "sunlight_absorbed_by_an_opaque_piece_percent": 46, "daylight_through_a_10_nm_film_percent": 29, "width_of_hyperbolic_range_eV": 0.0, "absorption_of_a_small_sphere_in_water_um2_per_um3": {"400 to 700 nm": 16, "700 to 1350 nm": 5.6}, "mean_interband_ε2_from_800_to_2500_nm": 39}, "structure": {"cell": {"a": 3.039, "c": 5.961}, "sites": [["Ti", "1a", 0, 0, 0], ["Ni", "1b", 0, 0, 0.5], ["B", "4h", "1/3", "2/3", 0.2596]], "relaxed_in": "r²SCAN", "starting_structure": "a calculated one from the Open Quantum Materials Database"}, "ground_state": {"method": "r²SCAN", "program": "dft", "energy_above_hull_meV_per_atom": 107, "magnetic_order": "none"}, "notes_on_the_results": {"notes": ["The free electrons' plasma energy is 2.34 eV (2.2 across c and 2.5 along c). The plasmon is given for light polarised along c, where the crystal conducts best. That polarisation's ε₁ first rises through zero at 0.25 eV, but with an ε₂ of 154 that is too damped to count as a plasmon. The lowest zero that is sharp, or has little loss, is the plasmon at 11.67 eV.", "Up to 8 eV, the mean ε₂ of the transitions between bands has a local peak of 9.3 at 7.1 eV. For light polarised along c, the ε₂ of the transitions between bands is already over 1 at 0.3 eV, the lowest energy that is looked at, so no onset is given. A clear window, in which it stays under 1 just above the plasmon, is looked for only where the plasmon lies under 5 eV.", "At 633 nm, depending on the polarisation, it reflects 52% across c and 46% along c, a contrast of 6 points.", "Between 0.5 and 5 eV, a small sphere of it in water absorbs with its most prominent peak at 3.92 eV, where its cross-section for each volume is 37 μm² per μm³ and ε is 1.2 + 7.9i. The sphere's plasmon needs ε₁ near −3.5 and a small ε₂.", "From 6.02 eV to 8 eV, the highest that is looked at, ε₁ is negative for one polarisation and positive for another, and that is the widest of several such stretches. But to count as hyperbolic it has to be larger in size than ε₂ in both, and no such range is 0.05 eV wide. Within that stretch it comes nearest at 7.92 eV, where ε is 3.9 + 8.2i across c and −3.2 + 6.9i along c."]}, "run_times": {"this_property": ["r²SCAN single point with independent-particle optics (6 atoms, 1,568 k-points, 51 bands, k·p interpolation between the k-points): 24 s on 4 vCPUs (AMD EPYC)."]}}